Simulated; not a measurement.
{"formula": "Ta5Se2", "space_group": "I4/mmm", "property": "Bader charges", "method": {"name": "r²SCAN+rVV10, with Bader's analysis of the density", "program": "our DFT code", "known_error": "In our tests on over 100 crystals, our DFT code's and VASP's mean charges of an element differed by 0.01 e in the median, and by about 0.3 e at most, in perchlorates, where our DFT code's match a calculation with all the electrons."}, "notes": ["Sites are numbered by element in the order of the structure's list, and are given only where an element's atoms differ by 0.05 e or more.", "A Bader charge is not an oxidation state: in a salt it's usually smaller, and in an alloy it also counts how the atoms share the space.", "Our own script averages the atoms' charges, and gives any maximum of the density on a bond between two like atoms of a non-metal or metalloid to those atoms.", "Electrons between the atoms, as in an electride, count as an atom's unless the density has a maximum there.", "The values leave out spin–orbit coupling."], "structure": {"cell": {"a": 3.353, "c": 23.38}, "sites": [["Ta", "2a", 0, 0, 0], ["Ta", "4e", 0, 0, 0.1377], ["Ta", "4e", 0, 0, 0.4317], ["Se", "4e", 0, 0, 0.3098]], "relaxed_in": "r²SCAN+rVV10", "starting_structure": "a calculated one, made by putting other elements into a structure from the Materials Project or the Crystallography Open Database and relaxing it with the learned potential PET-OMat"}, "values": {"mean_charges_e": {"Ta": 0.39, "Se": -0.96}, "charges_of_unlike_sites_e": {"Ta1": 0.27, "Ta2": 0.61, "Ta3": 0.22}, "mean_basin_volumes_Å3": {"Ta": 16.8, "Se": 23.7}}, "ground_state": {"method": "r²SCAN+rVV10", "program": "our DFT code", "energy_above_hull_meV_per_atom": 0, "magnetic_order": "none"}, "run_times": {"this_property": ["Our DFT code, r²SCAN+rVV10 single point with Bader charges (7 atoms, 675 k-points): 29 s on 4 vCPUs (AMD EPYC)."]}}